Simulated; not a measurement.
{"formula": "NdAl3(BO3)4", "space_group": "R32", "property": "Bader charges", "method": {"name": "r²SCAN, with Bader's analysis of the density", "program": "our DFT code", "known_error": "In our tests on ten compounds of lanthanides with 4f in the core, our DFT code's charge on the lanthanide was 0.03 to 0.08 e higher than VASP's, and no other element's differed by more."}, "notes": ["A Bader charge is not an oxidation state: in a salt it's usually smaller, and in an alloy it also counts how the atoms share the space.", "Our own script averages the atoms' charges, and gives any maximum of the density on a bond between two like atoms of a non-metal or metalloid to those atoms.", "The remaining notes are on the crystal's structure and ground state.", "Nd is calculated as trivalent, with its 4f electrons held in the core, so their moment and levels are left out. Its PAW file is pslibrary's, regenerated with an added f projector that was set by agreement with VASP.", "The gap in r²SCAN is usually too narrow, but the 4f levels that are left out, above all Pr's and Tb's, can really lie inside a wide gap, and make the real one narrower still."], "structure": {"cell": {"a": 9.34, "c": 7.308}, "sites": [["Nd", "3a", 0, 0, 0], ["Al", "9d", 0.4437, 0, 0], ["B", "3b", 0, 0, 0.5], ["B", "9e", 0.5588, 0, 0.5], ["O", "9e", 0.1487, 0, 0.5], ["O", "9e", 0.4101, 0, 0.5], ["O", "18f", 0.0339, 0.8133, 0.1927]], "relaxed_in": "r²SCAN", "starting_structure": "a calculated one from the Materials Project"}, "values": {"mean_charges_e": {"Nd": 2.28, "Al": 2.61, "B": 2.43, "O": -1.65}, "mean_basin_volumes_Å3": {"Nd": 15.6, "Al": 3.2, "B": 1.4, "O": 12.8}}, "ground_state": {"method": "r²SCAN", "program": "our DFT code", "energy_above_hull_meV_per_atom": 0, "magnetic_order_without_4f_moments": "none"}, "run_times": {"this_property": ["Our DFT code, r²SCAN single point with Bader charges (20 atoms, 208 k-points): 32 s on 4 vCPUs (AMD EPYC)."]}}